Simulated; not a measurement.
{"formula": "Pb2ZrTiO6", "space_group": "R3", "property": "orbital make-up of the electronic states", "method": {"name": "r²SCAN, with Löwdin's projections of the states", "program": "our DFT code", "known_error": "In our tests on 61 crystals, our DFT code and VASP agreed within 0.05 eV on a centre and 1 point on a share nine times in ten, but another choice of orbitals often changes a share by 10 to 60% of itself, and typically moves a centre by 0.1 eV, or by 0.3 for an early metal's d and 0.7 for a metal's p."}, "notes": ["Our DFT code projects the states on free atoms' orbitals, made orthogonal by Löwdin's method, and our own script averages over energy, so counts and shares are approximate.", "A shell's centre is the mean energy of the middle 80% of its filled states, over all its element's atoms, and its marks are the means around their 10% and 90% points. Its count includes its share of the bonds, so a formally empty shell has one too.", "What a shell has below the lowest energy that is counted, as in the 2s bands of N, O and F, is left out, so its count can be short.", "Energies are from the valence-band top, and states are counted down to −12 eV, or −17 for Pb 6s. A shell may have gaps between its marks, so its centre is a mean and needn't be a level. Weight in a distant band can pull a mark far out, and the centre too.", "The shares of the highest filled and the lowest empty state are means over any states that are degenerate with them. Those within 0.3 eV can differ, since a flatter band nearby can outweigh that state.", "The rest of the states lies in shells that aren't named, such as most elements' outer s, or in no orbital, as between the atoms. Most metals' empty p shells aren't projected on, so their neighbours' counts and shares take in part of that weight.", "These states are calculated without spin–orbit coupling, which would split Pb 6p.", "The remaining notes are on the crystal's structure and ground state.", "In a wide-gap oxide of Ti, V, Nb, Ta, Mo or W, the gap in r²SCAN is typically 0 to 15% below the measured edge of absorption, by our tests.", "With spin–orbit coupling a gap in r²SCAN is usually too narrow, so it needn't be nearer the real one than the gap without."], "caution": "The crystal's structure or ground state is in some doubt; see the notes after the results.", "values": {"filled_shells": {"Pb 6s": {"electrons_per_atom": 1.8, "centre_eV": -5.47, "lower_mark_eV": -7.3, "upper_mark_eV": -0.7}, "Pb 6p": {"electrons_per_atom": 0.9, "centre_eV": -3.11, "lower_mark_eV": -4.5, "upper_mark_eV": -1.1}, "Zr 4d": {"electrons_per_atom": 1.8, "centre_eV": -3.4, "lower_mark_eV": -5.5, "upper_mark_eV": -1.6}, "Ti 3d": {"electrons_per_atom": 2.0, "centre_eV": -3.24, "lower_mark_eV": -4.9, "upper_mark_eV": -1.6}, "O 2p": {"electrons_per_atom": 4.9, "centre_eV": -2.38, "lower_mark_eV": -4.4, "upper_mark_eV": -0.8}}, "shares_within_0.3_eV_of_the_valence_band_top_percent": {"O 2p": 72, "Pb 6s": 21, "Pb 6p": 4, "Ti 3d": 1, "Zr 4d": 1, "the rest": 2}, "shares_within_0.3_eV_of_the_conduction_band_bottom_percent": {"Ti 3d": 76, "O 2p": 10, "Pb 6p": 6, "Zr 4d": 5, "the rest": 3}, "shares_of_the_highest_filled_state_percent": {"O 2p": 71, "Pb 6s": 23, "Pb 6p": 3, "the rest": 2}, "shares_of_the_lowest_empty_state_percent": {"Ti 3d": 70, "O 2p": 10, "Pb 6p": 9, "Zr 4d": 7, "the rest": 3}}, "structure": {"cell": {"a": 11.489, "c": 14.283}, "sites": [["Pb", "3a", 0, 0, 0], ["Pb", "3a", 0, 0, 0.4888], ["Pb", "9b", 0.0087, 0.5078, 0.9918], ["Pb", "9b", 0.1698, 0.3414, 0.8315], ["Zr", "3a", 0, 0, 0.7219], ["Zr", "9b", 0.1678, 0.3362, 0.5589], ["Ti", "3a", 0, 0, 0.2319], ["Ti", "9b", 0.0055, 0.5021, 0.7296], ["O", "9b", 0.0007, 0.7411, 0.4532], ["O", "9b", 0.0092, 0.2655, 0.9656], ["O", "9b", 0.0145, 0.7642, 0.9597], ["O", "9b", 0.0551, 0.8973, 0.6224], ["O", "9b", 0.0784, 0.1643, 0.1261], ["O", "9b", 0.0984, 0.4255, 0.1273], ["O", "9b", 0.164, 0.0874, 0.2912], ["O", "9b", 0.1784, 0.0735, 0.7905]], "relaxed_in": "r²SCAN", "starting_structure": "a calculated one from the Open Quantum Materials Database"}, "ground_state": {"method": "r²SCAN", "program": "our DFT code", "energy_above_hull_meV_per_atom": 32, "magnetic_order": "none"}, "notes_on_the_results": {"notes": ["The remaining notes are on the crystal's structure and ground state.", "Another structure of this formula, one from the Materials Project in space group P4mm, lies 10 meV per atom below the crystal.", "The ground state's band edges weren't searched for again with spin–orbit coupling, so its gap with that may be too wide."]}, "run_times": {"this_property": ["Our DFT code, r²SCAN single point with density of states (40 atoms, 3×3×3 k-mesh, 7×7×7 k-mesh for the density of states): 2.5 min on 16 vCPUs (AMD EPYC)."]}}